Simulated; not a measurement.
{"formula": "Ca2CoReO6", "space_group": "P2_1/c", "property": "refractive index and optical absorption", "method": {"name": "r²SCAN+U by independent particles, moved to HSE06's gap, without excitons, local fields, phonons or spin–orbit coupling", "program": "dft", "known_error": "We have no test on magnets, and in our tests on 54 other crystals with direct gaps over 1.2 eV, it missed the refractive index measured below the gap by 3% on average."}, "notes": ["Spin–orbit coupling, which is left out, may change the gap and this spectrum.", "The onsets share the error of HSE06's gap. In our tests on 44 magnetic insulators of 3d metals, HSE06 missed the measured gap, mostly an edge of absorption, by 0.7 eV on average, and was usually too wide.", "Coordinates of k are in the reciprocal axes of the conventional cell.", "The remaining notes are on the crystal's structure and ground state.", "The magnetic orders were compared without spin–orbit coupling, which is strong on Re, and can change which is lowest.", "r²SCAN+U can choose the wrong magnetic order, or give one to a crystal that really has none."], "caution": "Some of these results are doubtful; see the notes after them.", "structure": {"cell": {"a": 5.348, "b": 5.614, "c": 9.379, "beta": 124.89}, "sites": [["Ca", "4e", 0.2372, 0.0585, 0.7494], ["Co", "2a", 0, 0, 0], ["Re", "2d", 0.5, 0, 0.5], ["O", "4e", 0.1729, 0.1859, 0.4581], ["O", "4e", 0.2601, 0.7125, 0.4469], ["O", "4e", 0.3497, 0.0337, 0.2577]], "relaxed_in": "r²SCAN+U (U = 2.3 eV on Co)", "starting_structure": "a calculated one from the Open Quantum Materials Database"}, "values": {"refractive_index_at_long_wavelengths": 2.66, "electronic_permittivity": 7.05, "refractive_index_at_589_nm": 1.83, "refractive_index_at_589_nm_by_polarisation": {"along b": 1.59, "nearly perpendicular to the ab plane": 1.68, "at 7° from a": 2.16}, "birefringence_at_long_wavelengths": 0.354, "birefringence_at_589_nm": 0.57, "abbe_number": null, "onset_of_direct_absorption_at_1_per_μm_eV": 1.19, "onset_above_band_gap_eV": 0.01, "onset_of_direct_absorption_at_10_per_μm_eV": 1.27, "direct_absorption_at_589_nm_per_μm": 0.61, "efficiency_of_an_ideal_solar_cell_0.5_μm_thick_by_direct_absorption_percent": 25.9}, "ground_state": {"method": "r²SCAN+U", "program": "dft", "energy_above_hull_meV_per_atom": 0, "magnetic_order": "ferrimagnetic"}, "notes_on_the_results": {"notes": ["Every transition is moved up by 1.00 eV, which makes the least direct gap 1.19 eV, as in HSE06. That is also its band gap, to within 0.02 eV.", "The transition across r²SCAN+U's least direct gap, at a point near k = (0.06, 0.06, −0.19), is forbidden or nearly so: its Kane energy 2|p|²/m is under 0.01 eV. No transition at that point up to 3.0 eV higher has a mean Kane energy of 1 eV. But absorption is strong just above that gap, so the transition across the least direct gap doesn't describe the edge.", "The polarisations' onsets lie close together: their spread, from where one reaches 1 per μm to where all do, is 0.06 eV.", "Up to 8 eV, the mean ε₂, smoothed, has peaks of 7.8 at 1.6 eV, 3.8 at 3.3 eV and 6.4 at 4.8 eV.", "Light of 589 nm lies above the direct gap, so the index there is the real part of a complex one, which we haven't tested and which can change fast with the wavelength. The mean index rises by 1.0911 from 656 to 486 nm, for an Abbe number of 0.8, which doesn't count, since the crystal absorbs at or near those wavelengths.", "Sunlight (AM1.5G) offers 41.1 mA/cm² above the band gap of 1.18 eV, of which a film 500 nm thick on a mirror, with no reflection at its front, absorbs 32.1. With only the radiative loss of a perfect absorber with that gap, a film's efficiency would be 25.9%. That is as uncertain as the absorption near the edge.", "The shift exceeds the gap that it corrects, so the strength of the absorption near the edge is uncertain. Where that absorption is strong, the index is uncertain too, even at long wavelengths. In a magnet one shift for all transitions is crude, and those within an ion's own shell, which colour many such crystals, are missing. If p, d or f levels of Re form a band edge, spin–orbit coupling mixes them, which can brighten a weak or forbidden transition, though not one that parity forbids.", "HSE06 can hold up moments and open a false gap in a compound of a 4d or 5d metal that is really a metal, as many ruthenates and molybdates are.", "The remaining notes are on the crystal's structure and ground state.", "The lowest calculated mixture of competing phases rests on the fitted energy of Co, with which that metal's compounds are usually off by 0.1 eV for each of its atoms, and seldom by over 0.3. Alloys and other metal-rich compounds of Co are left out in r²SCAN+U, and one of them might lower the mixture.", "The crystal has moments on Re, which has no U, and in our tests on such compounds so narrow a gap in r²SCAN+U was typically a seventh of HSE06's."]}, "run_times": {"this_property": ["HSE06 single point with band energies (20 atoms, 36 k-points, bands at 10 k-points, spin-polarised): 74 s on 16 vCPUs (AMD EPYC).", "r²SCAN+U single point with independent-particle optics, 2 runs (20 atoms, 448 k-points, spin-polarised): 3.4 min (1 k-point for the optics, 63 empty bands) and 41 min (94 empty bands) on 16 vCPUs (AMD EPYC).", "Together these used 12 vCPU-hours."]}}